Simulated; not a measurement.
{"series": "Exchange of X in W(O)X4 with H2, in the gas", "what_changes": "the ligand X", "about": "These values are gathered from the members' own records, and the series may have further members that aren't given here. A pair of members is compared in the methods that have both. The methods disagree on it if two put it in opposite orders, each by more than any stated margin, and it's otherwise too close to tell if one is within that margin. Signs are counted likewise. A percentage is null where the mean size is within the margin. Agreement between methods doesn't show that they're right.", "quantities": [{"quantity": "the reaction's enthalpy at 298 K, in kJ/mol", "methods_and_checks": ["Single points, in Gaussian bases, on PBE0-D3(BJ) structures, with shared vibrational and spin–orbit terms. CCSD(T) is in a triple-zeta basis, with MP2's correction to quadruple zeta. A member may never have been made. The check that follows covers only the members that are marked as within it. On 30 measured exchange enthalpies (nearly all the mean, per ligand, of replacing all of a centre's halides, methyls or hydrides with HF or water), ωB97M-V is off by a mean of 5 kJ/mol (11%), and passes the marks that were set beforehand."], "members": [{"member": "WOF4 (X = F)", "ωB97M-V": 118.1, "PBE0-D3(BJ)": 114.5, "r²SCAN-D4": 137.7, "ωB97M(2)": 120.5, "CCSD(T)": 120.2}, {"member": "WOCl4 (X = Cl)", "ωB97M-V": 58.0, "PBE0-D3(BJ)": 63.8, "r²SCAN-D4": 77.4, "ωB97M(2)": 66.3, "CCSD(T)": 63.8}, {"member": "WOBr4 (X = Br)", "ωB97M-V": 49.0, "PBE0-D3(BJ)": 57.9, "r²SCAN-D4": 68.6, "ωB97M(2)": 64.3, "CCSD(T)": 59.2}], "agreement": {"margin": 4.0, "all methods": {"on_each_member's_sign": {"agree": 3, "disagree": 0}, "on_each_pair's_order": {"agree": 2, "disagree": 0, "too_close_to_tell": 1}}, "PBE0-D3(BJ) against ωB97M-V": {"on_each_member's_sign": {"agree": 3, "disagree": 0}, "on_each_pair's_order": {"agree": 3, "disagree": 0}, "mean_difference": 3.7, "mean_absolute_difference_as_percent_of_the_mean_size": 8.1, "mean_absolute_difference_in_changes_between_members_as_percent_of_their_mean_size": 18.1}, "r²SCAN-D4 against ωB97M-V": {"on_each_member's_sign": {"agree": 3, "disagree": 0}, "on_each_pair's_order": {"agree": 3, "disagree": 0}, "mean_difference": 19.5, "mean_absolute_difference_as_percent_of_the_mean_size": 26.0, "mean_absolute_difference_in_changes_between_members_as_percent_of_their_mean_size": 0.3}, "ωB97M(2) against ωB97M-V": {"on_each_member's_sign": {"agree": 3, "disagree": 0}, "on_each_pair's_order": {"agree": 2, "disagree": 0, "too_close_to_tell": 1}, "mean_difference": 8.67, "mean_absolute_difference_as_percent_of_the_mean_size": 11.6, "mean_absolute_difference_in_changes_between_members_as_percent_of_their_mean_size": 18.7}, "CCSD(T) against ωB97M-V": {"on_each_member's_sign": {"agree": 3, "disagree": 0}, "on_each_pair's_order": {"agree": 3, "disagree": 0}, "mean_difference": 6.03, "mean_absolute_difference_as_percent_of_the_mean_size": 8.0, "mean_absolute_difference_in_changes_between_members_as_percent_of_their_mean_size": 11.7}}}, {"quantity": "the saddle point's enthalpy over the separate reactants at 298 K, in kJ/mol", "methods_and_checks": ["Single points, in Gaussian bases, on PBE0-D3(BJ) structures, with shared vibrational and spin–orbit terms. CCSD(T) is in a triple-zeta basis, with MP2's correction to quadruple zeta. A member may never have been made. The check that follows covers only the members that are marked as within it. A check on 9 measured activation energies (of β-hydride elimination from alkyls of B, Al and Ga, and of the decay of SiH4, Si2H6 and GeH4) missed its marks, as only 5 gave a saddle in PBE0. With ωB97M-V added for such saddles, 9 of the same cases give one, and ωB97M-V is off by a mean of 10 kJ/mol (6.3%), and most on Si2H6, whose saddle lies under its products. Its changes between like molecules are 83% off, and too few are clear for a verdict. Any complex of the two reactants isn't calculated here. Where a Lewis acid meets a base such as NH3 or H2O, the barrier from their complex can be higher by 100 kJ/mol or more."], "members": [{"member": "WOF4 (X = F)", "ωB97M-V": 163.7, "PBE0-D3(BJ)": 154.6, "r²SCAN-D4": 157.1, "ωB97M(2)": 160.5, "CCSD(T)": 164.4}, {"member": "WOCl4 (X = Cl)", "ωB97M-V": 158.4, "PBE0-D3(BJ)": 143.3, "r²SCAN-D4": 147.5, "ωB97M(2)": 155.3, "CCSD(T)": 156.2}, {"member": "WOBr4 (X = Br)", "ωB97M-V": 109.2, "PBE0-D3(BJ)": 96.5, "r²SCAN-D4": 100.9, "ωB97M(2)": 108.1, "CCSD(T)": 107.2}], "agreement": {"margin": 4.0, "all methods": {"on_each_member's_sign": {"agree": 3, "disagree": 0}, "on_each_pair's_order": {"agree": 3, "disagree": 0}}, "PBE0-D3(BJ) against ωB97M-V": {"on_each_member's_sign": {"agree": 3, "disagree": 0}, "on_each_pair's_order": {"agree": 3, "disagree": 0}, "mean_difference": -12.3, "mean_absolute_difference_as_percent_of_the_mean_size": 8.6, "mean_absolute_difference_in_changes_between_members_as_percent_of_their_mean_size": 11.0}, "r²SCAN-D4 against ωB97M-V": {"on_each_member's_sign": {"agree": 3, "disagree": 0}, "on_each_pair's_order": {"agree": 3, "disagree": 0}, "mean_difference": -8.6, "mean_absolute_difference_as_percent_of_the_mean_size": 6.0, "mean_absolute_difference_in_changes_between_members_as_percent_of_their_mean_size": 7.9}, "ωB97M(2) against ωB97M-V": {"on_each_member's_sign": {"agree": 3, "disagree": 0}, "on_each_pair's_order": {"agree": 3, "disagree": 0}, "mean_difference": -2.47, "mean_absolute_difference_as_percent_of_the_mean_size": 1.7, "mean_absolute_difference_in_changes_between_members_as_percent_of_their_mean_size": 3.9}, "CCSD(T) against ωB97M-V": {"on_each_member's_sign": {"agree": 3, "disagree": 0}, "on_each_pair's_order": {"agree": 3, "disagree": 0}, "mean_difference": -1.17, "mean_absolute_difference_as_percent_of_the_mean_size": 1.1, "mean_absolute_difference_in_changes_between_members_as_percent_of_their_mean_size": 5.3}}}]}